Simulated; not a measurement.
{"property": "XPS core-level shifts at a defect", "host": "germanium", "formula": "Ge", "space_group": "Fd-3m", "defect": "Bi on a site of Ge next to N on a site of Ge", "symbol": "Bi_Ge–N_Ge(0)", "charge": 0, "series": ["Core-level shifts of Bi in germanium", "Core-level shifts of N in germanium", "Core-level shifts of the host's atoms around a guest on a site of Ge next to N on a site of Ge in germanium"], "method": "Every value is calculated by DFT, and not measured, in the plane-wave PAW program VASP 6.6.1. The cell has 216 sites, on the measured lattice (at 298 K, doi:10.1107/S0021889875010965), with one mean-value k-point, a cutoff of 410 eV, a finer grid for the density than usual and the PAW files Bi_d, Ge_GW and N. The Ge that gets a hole has Ge_d_GW instead, whose d shell is in the valence, both with the hole and without, but not in the relaxation or the table of atoms. The start is the lowest state of this charge in an earlier search of many sites, shapes and spins, in r²SCAN and HSE06. Its relaxation is in the meta-GGA r²SCAN, as a closed shell. That state's bonds, charges and core levels are used to choose at most three atoms, within 5.5 Å of the defect. On that structure, r²SCAN, the screened hybrid HSE06 and the GGA PBEsol give each one's binding energy as the difference of two total energies (ΔSCF), without and with a whole core hole. Its electron leaves the cell, the valence electrons relax, and the atoms and the other core electrons are held. The hole has no spin, and there is no spin–orbit coupling. Such an energy holds a constant of the PAW file, so only its shift is given, from a reference in the same supercell. Our own code aligns each cell with the perfect one by its far atoms' core levels, and takes out the potential of a charged defect's images, as Kumagai and Oba's point charges (Phys. Rev. B 89, 195205) in the crystal's calculated static permittivity. Bader charges are from critic2, with the smooth valence density summed in the whole density's basins, so they can differ from all-electron ones. The warm-ups start from neutral atoms' density, which in a charged cell draws a harmless warning from VASP's mixer (BRMIX).", "definitions": "A positive shift is to a higher binding energy. It's that between two peaks of one sample, with one Fermi level, in the limit of few defects. A defect that moves the Fermi level also moves all the peaks together, which isn't counted. A charged defect's own potential is counted, with no screening by free carriers or by a nearby defect of the other sign. The initial-state part is from the Kohn–Sham core level in the ground state, and the screening part is the rest, which is negative where the electrons screen the hole better than at the reference. The final state is the one that an SCF with a closed shell reached, and there are no satellites, widths or intensities. Few atoms lie beside a dilute defect, so a shift doesn't show that its peak could be seen. A small v is a vacancy.", "lab_check": "This method missed its lab check, whose mark was a mean miss of 25%. On 36 shifts of a host's atom with one or two known bonds changed, r²SCAN's mean miss was 0.63 eV, or 56% of the measured shifts' mean size (59% in HSE06 and 52% in PBEsol). Of the 34 that were measured at 0.3 eV or more, it gave 33 the right sign and 1 almost no shift, but it gave the smaller shift of Si–H in silicon the wrong sign. All are lines of O, C, Si, Ge or As, so no metal's line was checked, and none was measured at a lone defect in a bulk crystal. They are of the same bond at a surface, at an interface or in a film, where its strain, screening and charge differ. Our shift was too large in 13 of the 14 where our defect was charged (mostly O–H), and too small in 15 of the 22 where it was neutral. On 6 shifts between two forms of a guest, mostly in heavily doped or implanted samples, r²SCAN's mean miss was 2.55 eV (89%), with every sign right. Most of that miss is from two shifts in SiO₂ between forms of opposite charge, which it made about 2.5 times too large.", "known_error": "In our tests in r²SCAN, a cell about twice as large moved 35 shifts at 16 charged defects by a mean 0.02 eV (1.5% of their mean size) and at most 0.08, and 12 shifts at 6 neutral ones by a mean 0.04 eV (6%) and at most 0.15, at a deep defect in silicon. A cutoff of 600 eV with harder PAW files for the light elements moved 20 shifts by a mean 0.01 eV (0.7%). Like atoms' core levels in the perfect cells differ by up to 0.04 eV, and mostly by under 0.01, so a shift of under 0.1 eV means little. Searching 61 defects again, with three times the random moves, found a lower state at 7 of their 183 stable charges (4%).", "notes": ["With one k-point, atoms that should be alike beside a deep defect in silicon can differ in their places and shifts, and the most shifted of them is the one given. This host's narrow gap probably gives it the same error.", "Bi's PAW file holds its 5s and 5p shells frozen. It wasn't tested, but in our tests on gas molecules such files made W's and Pt's 4f shifts 31 and 4% larger than all-electron ΔSCF's in PySCF."], "lines": [{"line": "Bi 4f", "atom": "Bi1", "which": "the defect's own Bi", "neighbours_in_r²SCAN": "3 Ge at 2.69 to 2.70 Å and 1 N at 3.00 Å", "Bader_charge_in_r²SCAN_e": 0.18, "against": "the line of Bi_Ge(+1) in the same crystal", "shift_eV": {"r²SCAN": -0.81, "HSE06": -0.81, "PBEsol": -0.73}, "agreement_between_methods": "The three methods agree on the sign. They span 0.08 eV, or 10% of their mean size.", "parts_in_r²SCAN_eV": {"initial_state": -0.82, "screening": 0.01}, "alignment_and_images_included_in_r²SCAN_eV": -0.18, "reference_sites_in_r²SCAN": [{"neighbours": "4 Ge at 2.68 to 2.69 Å", "Bader_charge_e": 0.04}]}, {"line": "N 1s", "atom": "N2", "which": "the defect's own N", "neighbours_in_r²SCAN": "3 Ge at 1.95 to 1.96 Å", "Bader_charge_in_r²SCAN_e": -1.4, "against": "the line of N_Ge(-1) in the same crystal", "shift_eV": {"r²SCAN": 0.28, "HSE06": 0.28, "PBEsol": 0.25}, "agreement_between_methods": "The three methods agree on the sign. They span 0.03 eV, or 11% of their mean size.", "parts_in_r²SCAN_eV": {"initial_state": 0.28, "screening": 0.0}, "alignment_and_images_included_in_r²SCAN_eV": 0.18, "reference_sites_in_r²SCAN": [{"neighbours": "3 Ge at 1.94 to 1.95 Å", "Bader_charge_e": -1.38}]}, {"line": "Ge 2p", "atom": "Ge3", "which": "the Ge whose bonds the defect changes most, or one of several such, which is on or near a site of its own, 2.0 Å from the nearest part of the defect", "neighbours_in_r²SCAN": "1 N at 1.95 Å and 3 Ge at 2.44 to 2.54 Å", "Bader_charge_in_r²SCAN_e": 0.48, "against": "the line of Ge in the perfect crystal", "shift_eV": {"r²SCAN": 0.47, "HSE06": 0.5, "PBEsol": 0.41}, "agreement_between_methods": "The three methods agree on the sign. They span 0.09 eV, or 20% of their mean size.", "parts_in_r²SCAN_eV": {"initial_state": 0.35, "screening": 0.12}, "alignment_and_images_included_in_r²SCAN_eV": 0.01, "reference_sites_in_r²SCAN": [{"neighbours": "4 Ge at 2.45 Å", "Bader_charge_e": 0.0}]}], "structure_in_r²SCAN": {"shape": "One Bi lies 0.31 Å from a 4-fold site of Ge, with 3 Ge at 2.69 to 2.70 Å and 1 N at 3.00 Å. One N lies 0.85 Å from a 4-fold site of Ge, with 3 Ge at 1.95 to 1.96 Å. Those two atoms are 3.00 Å apart.", "largest_force_eV_per_Å": 0.03, "triplet_above_the_closed_shell_at_this_structure_and_k_point_eV": 0.68, "references": {"Bi_Ge(+1)": "One Bi lies on a 4-fold site of Ge, with 4 Ge at 2.68 to 2.69 Å.", "N_Ge(-1)": "One N lies 0.86 Å from a 4-fold site of Ge, with 3 Ge at 1.94 to 1.95 Å."}, "primitive_cell_Å": ["0.0000 2.8289 -2.8289", "-2.8285 -2.8288 0.0000", "0.0000 2.8289 2.8289"], "supercell_matrix": [[3, 6, 3], [3, 0, 3], [3, 0, -3]], "nearest_image_Å": 17}, "run_times": ["r²SCAN relaxation in VASP, with core levels and a triplet's single point, 3 runs (216 atoms): 1,741 to 2,949 s each on 16 vCPUs (AMD EPYC, Intel Xeon).", "r²SCAN relaxation of the perfect cell in VASP, with core levels (216 atoms): 403 s on 16 vCPUs (AMD EPYC).", "r²SCAN single point in VASP, and its Bader charges in critic2, 4 runs (216 atoms): 897 to 1,766 s each on 16 vCPUs (AMD EPYC, Intel Xeon).", "r²SCAN single points without a core hole and with each, in VASP, from a semilocal warm-up, 5 runs (216 atoms): 749 to 1,906 s each on 16 vCPUs (AMD EPYC, Intel Xeon).", "HSE06 single point without a core hole, in VASP, from a semilocal warm-up, 6 runs (216 atoms): 1,335 to 2,746 s each on 16 vCPUs (AMD EPYC, Intel Xeon).", "HSE06 single point with a core hole, in VASP, from a semilocal warm-up, 6 runs (216 atoms): 1,995 to 3,110 s each on 16 vCPUs (AMD EPYC, Intel Xeon).", "PBEsol single points without a core hole and with each, in VASP, from a semilocal warm-up, 5 runs (216 atoms): 379 to 1,295 s each on 16 vCPUs (AMD EPYC, Intel Xeon).", "PBEsol single point without a core hole, in VASP, from a semilocal warm-up (216 atoms): 180 s on 16 vCPUs (AMD EPYC)."]}